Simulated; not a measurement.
{"formula": "BaNp2F8", "space_group": "C2/m", "property": "electric field gradients and quadrupole couplings", "method": {"name": "r²SCAN+U (U = 1 eV on Np)", "program": "dft", "known_error": "In our tests on 74 crystals, none a known magnet or with a U, 83 quadrupole couplings lay typically 10% from the measured ones, but small ones can be far off, and in four salts with nearly degenerate d orbitals Fe's Mössbauer splittings were mostly 1.6 to 3 times too large."}, "notes": ["The gradients are for atoms at rest. Vzz is the tensor's principal value of largest size. A coupling is the size of eQVzz/h, for the isotope's tabulated quadrupole moment Q (Stone, IAEA, INDC(NDS)-0833, 2021). A site's number counts its element's sites in the structure's order.", "Spin–orbit coupling is left out, which can move the gradients at and beside Np. In our tests it moved some heavy elements' by next to nothing, and Bi's in Bi₂Se₃ by over half.", "The gradients are those of the magnetic state, whose order, uneven filling of the orbitals or slight distortion can give a site a gradient or an asymmetry that the structure's symmetry forbids. Where it makes a site's atoms differ, the largest is given. An NQR line leaves out the hyperfine field of that order, which would split it.", "The remaining notes are on the crystal's structure and ground state.", "The ground state's moments on neptunium are the spins alone, without the orbital moments that spin–orbit coupling brings. The real moments on neptunium, and their order, may be quite different, or they may vanish.", "With spin–orbit coupling a gap in r²SCAN+U is usually too narrow, so it needn't be nearer the real one than the gap without.", "r²SCAN+U can choose the wrong magnetic order, or give one to a crystal that really has none."], "caution": "The crystal's structure or ground state is in some doubt; see the notes after the results.", "structure": {"cell": {"a": 7.294, "b": 10.986, "c": 4.411, "beta": 101.62}, "sites": [["Ba", "2a", 0, 0, 0], ["Np", "4h", 0, 0.3235, 0.5], ["F", "4g", 0, 0.2445, 0], ["F", "4i", 0.3761, 0, 0.2076], ["F", "8j", 0.187, 0.1372, 0.5723]], "relaxed_in": "r²SCAN+U (U = 1 eV on Np)", "starting_structure": "a calculated one from the Alexandria database"}, "values": {"sites": {"Ba": {"Vzz_1e21_V_per_m2": 7.12, "asymmetry": 0.26, "Vzz_axis": "along c", "isotope": "137Ba", "quadrupole_coupling_size_MHz": 40.6, "highest_NQR_line_MHz": 20.6}, "Np": {"Vzz_1e21_V_per_m2": null}, "F1": {"Vzz_1e21_V_per_m2": 2.86, "asymmetry": 0.56}, "F2": {"Vzz_1e21_V_per_m2": -2.99, "asymmetry": 0.36}, "F3": {"Vzz_1e21_V_per_m2": -1.7, "asymmetry": 0.56}}}, "ground_state": {"method": "r²SCAN+U", "program": "dft", "energy_above_hull_meV_per_atom": 33, "magnetic_order": "antiferromagnetic"}, "notes_on_the_results": {"notes": ["In 10²¹ V/m², Vzz comes out as +25.0 (asymmetry 0.19) at Np. That isn't given as a value, since the f shell may be partly filled, and this calculation can't be relied on for which of its orbitals are filled.", "The remaining notes are on the crystal's structure and ground state.", "The electrons with a U may settle in several states, and this is the lowest that a search found in this cell."]}, "run_times": {"this_property": ["r²SCAN+U single point with electric field gradients (22 atoms, 120 k-points, spin-polarised): 51 s on 16 vCPUs (Intel Xeon)."]}}